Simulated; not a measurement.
{"formula": "ZnTi5N6", "space_group": "C2/m", "property": "relaxed structure and formation energy", "method": {"name": "r²SCAN", "program": "dft", "known_error": "On compounds other than oxides and halides in our tests, it missed measured formation enthalpies by 0.06 eV per atom and volumes by 1.6% on average. Its competing phases and elements may have used one too. Put on one zero, their energies agreed within 0.13 meV per atom in nine of ten, but about one magnetic run in fifty ended in another state."}, "notes": ["A learned potential took the relaxation's first steps, and DFT finished it. No distortion of lower symmetry was looked for, except any that an order of spins or orbitals brings, so the crystal may be unstable against one.", "The hull is built from a list of measured and predicted phases of these elements, in the same method. Most of those were relaxed by a learned potential and then loosely by DFT, which in a few left the potential's cell as it was.", "In our tests the cohesive energies of 22 transition metals missed by 0.4 eV per atom on average, and a compound carries its elements' errors in proportion.", "The states at the Fermi level are averaged over about 0.1 eV.", "A label such as Ti1 counts that element's sites, in the structure's order.", "The formation energy is relative to hcp Zn, ω-Ti (lower in r²SCAN than its usual form) and N₂ molecules.", "Our list of phases has no other structure of this formula, so none was compared."], "structure": {"cell": {"a": 5.201, "b": 8.994, "c": 5.201, "beta": 109.66}, "sites": [["Zn", "2a", 0, 0, 0], ["Ti", "2d", 0, 0.5, 0.5], ["Ti", "4g", 0, 0.3344, 0], ["Ti", "4h", 0, 0.162, 0.5], ["N", "4i", 0.2531, 0, 0.7505], ["N", "8j", 0.2461, 0.3311, 0.744]], "relaxed_in": "r²SCAN", "before_relaxation": {"source": "a calculated one from the Alexandria database", "space_group": "C2/m", "cell": {"a": 5.228, "b": 9.039, "c": 5.234, "beta": 109.56}, "sites": [["Zn", "2a", 0, 0, 0], ["Ti", "2d", 0, 0.5, 0.5], ["Ti", "4g", 0, 0.3339, 0], ["Ti", "4h", 0, 0.1623, 0.5], ["N", "4i", 0.2535, 0, 0.7505], ["N", "8j", 0.2458, 0.3308, 0.7438]]}}, "values": {"formation_energy_eV_per_atom": -1.611, "energy_above_hull_meV_per_atom": 56, "cohesive_energy_eV_per_atom": 6.08, "band_gap_eV": 0.0, "states_at_fermi_level_per_eV_per_atom": 0.36, "unenhanced_sommerfeld_coefficient_mJ_per_K2_per_mol_of_atoms": 0.84, "density_g_per_cm3": 5.64, "volume_Å3_per_atom": 9.54, "magnetic_order": "none", "dimensions_of_bonding": 3, "is_polar": false, "nearest_neighbours_Å": {"Ti–N": 2.1, "Zn–N": 2.14}, "neighbours": {"Zn": "6 N (2 at 2.14 and 4 at 2.15 Å) and 12 Ti (4 at 2.98, 6 at 3.00 and 2 at 3.01 Å) [ZnN₆ octahedron]", "Ti1": "6 N at 2.11 Å, 10 Ti (4 at 2.98, 4 at 3.00 and 2 at 3.04 Å) and 2 Zn at 3.00 Å [TiN₆ octahedron]", "Ti2": "6 N (2 at 2.10, 2 at 2.13 and 2 at 2.14 Å), 9 Ti at 2.98 to 3.03 Å and 3 Zn (2 at 3.00 and 1 at 3.01 Å) [TiN₆ octahedron]", "Ti3": "6 N (2 at 2.10, 2 at 2.11 and 2 at 2.12 Å), 10 Ti at 2.91 to 3.04 Å and 2 Zn at 2.98 Å [TiN₆ octahedron]", "N1": "5 Ti (4 at 2.10 and 1 at 2.11 Å) and 1 Zn at 2.14 Å", "N2": "5 Ti at 2.11 to 2.14 Å and 1 Zn at 2.15 Å"}, "lowest_mixture_of_other_formulas": [{"formula": "Ti9N10", "space_group": "P-1", "share_of_atoms": 0.792, "formation_energy_eV_per_atom": -1.882, "structure_is_from": "our own calculations"}, {"formula": "ZnTiN2", "space_group": "Pna2_1", "share_of_atoms": 0.167, "formation_energy_eV_per_atom": -1.064, "structure_is_from": "the Materials Project"}, {"formula": "Zn", "share_of_atoms": 0.042}], "energy_above_that_mixture_meV_per_atom": 56}, "notes_on_the_results": {"notes": ["No lower state came from starting with parallel spins."]}, "run_times": {"relaxation_and_ground_state": ["The learned potential PET-MAD, first guess at the structure, which DFT may not use (12 atoms): 10 s on 4 vCPUs (Intel Xeon).", "r²SCAN single point, 5 runs (12 atoms): from 5 s (288 k-points, light settings) to 20 s (768 k-points) on 4 vCPUs, summing to 67 s.", "r²SCAN relaxation (12 atoms, 7×7×7 k-mesh, 5 steps): 28 s on 4 vCPUs (AMD EPYC).", "r²SCAN relaxation (12 atoms, 768 k-points, 4 steps): 12 s on 16 vCPUs (AMD EPYC).", "r²SCAN single point with band energies (12 atoms, 448 k-points, bands at 583 k-points): 41 s on 16 vCPUs (Intel Xeon).", "Together these used 21 vCPU-minutes."]}}